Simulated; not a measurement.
{"formula": "Sr3Rh8B6", "space_group": "Fmmm", "property": "optical response and colour of a metal", "method": {"name": "r²SCAN", "program": "dft", "known_error": "In our tests on 21 metals, its reflectance near 633 nm missed the measured one by 4 percentage points in the median, but by 19 to 28 in copper, TiN and AuAl₂, and in an earlier test by 38 in VN."}, "notes": ["The spectrum is that of independent particles, without local fields or spin–orbit coupling. The free electrons' damping isn't calculated, but taken as 0.1 eV. The transitions between bands are smeared by 0.1 eV, and their lifetimes, which would smooth peaks and dips, are left out.", "A reflectance is a flat surface's at normal incidence, and the colour is that of its mirror reflection in daylight. They and ε are means over polarisations. The film is free-standing and has that mean ε, and the sunlight is AM1.5G. The sphere is far smaller than the wavelength, and a value for a range is a mean over photon energy.", "The lowest plasmon is taken as the first energy at which ε₁ rises through zero with an ε₂ under 2, or under 5 if that zero is sharp. The strongest peak of energy loss can lie far higher. Over 8 eV ε₁ often grazes zero, so the plasmon can be many eV wide, and another zero could have counted. Its energy hasn't been tested against measurement."], "structure": {"cell": {"a": 5.578, "b": 9.961, "c": 17.099}, "sites": [["Sr", "4a", 0, 0, 0], ["Sr", "8i", 0, 0, 0.1833], ["Rh", "8f", 0.25, 0.25, 0.25], ["Rh", "8i", 0, 0, 0.4132], ["Rh", "16j", 0.25, 0.25, 0.0842], ["B", "8h", 0, 0.3358, 0], ["B", "16m", 0, 0.1655, 0.331]], "relaxed_in": "r²SCAN", "starting_structure": "a measured one from the Crystallography Open Database"}, "values": {"unscreened_plasma_energy_of_free_electrons_eV": 3.27, "least_unscreened_plasma_energy_over_polarisations_eV": 3.11, "polarisation_of_plasmon_and_onset": "none, as they are those of the mean ε", "lowest_plasmon_eV": 13.0, "interband_onset_eV": null, "reflectance_percent": {"450 nm": 43, "550 nm": 46, "633 nm": 47, "650 nm": 48}, "permittivity_at_633_nm": {"ε1": 2.2, "ε2": 17}, "interband_ε2": {"0.5 eV": 26, "0.75 eV": 21, "1 eV": 26, "1.25 eV": 24, "1.5 eV": 21, "2 eV": 16, "3 eV": 11, "5 eV": 7.0}, "colour_CIELAB": {"L*": 73, "a*": 0, "b*": 4, "C*": 4}, "sunlight_absorbed_by_an_opaque_piece_percent": 50, "daylight_through_a_10_nm_film_percent": 30, "width_of_hyperbolic_range_eV": 0.0, "absorption_of_a_small_sphere_in_water_um2_per_um3": {"400 to 700 nm": 17, "700 to 1350 nm": 6.1}, "mean_interband_ε2_from_800_to_2500_nm": 23}, "ground_state": {"method": "r²SCAN", "program": "dft", "energy_above_hull_meV_per_atom": 0, "magnetic_order": "none"}, "notes_on_the_results": {"notes": ["The free electrons' plasma energy is 3.27 eV (3.4 along a, 3.3 along b and 3.1 along c). The mean ε₁ first rises through zero at 0.68 eV, but with an ε₂ of 23 that is too damped to count as a plasmon. The lowest zero that is sharp, or has little loss, is the plasmon at 13.00 eV.", "Up to 8 eV, the mean ε₂ of the transitions between bands has a local peak of 26 at 1.0 eV. It is already over 1 at 0.3 eV, the lowest energy that is looked at, so no onset is given. A clear window, in which it stays under 1 just above the plasmon, is looked for only where the plasmon lies under 5 eV.", "At 633 nm, by axis, ε is 3.3 + 15i along a, 2.8 + 12i along b and 0.34 + 23i along c. Depending on the polarisation, it reflects 45% along a, 41% along b and 56% along c, a contrast of 14 points by the unrounded values.", "The absorption of a small sphere of it in water has no strong, clear peak between 0.5 and 5 eV, but rises to 52 μm² per μm³ by 5 eV. The sphere's plasmon needs ε₁ near −3.5 and a small ε₂.", "From 5.62 eV to 6.37 eV, ε₁ is negative for one polarisation and positive for another, and that is the widest of several such stretches. But to count as hyperbolic it has to be larger in size than ε₂ in both, and no such range is 0.05 eV wide. Within that stretch it comes nearest at 6.08 eV, where ε is −0.58 + 6.0i along a, 1.7 + 6.2i along b and 1.7 + 6.3i along c."]}, "run_times": {"this_property": ["r²SCAN single point with independent-particle optics (17 atoms, 320 k-points, 129 empty bands): 35 min on 16 vCPUs (AMD EPYC)."]}}